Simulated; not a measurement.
{"series": "The ions of HfCpₙCl2, in the gas", "what_changes": "the number of Cp ligands, n", "about": "These values are gathered from the members' own records, and the series may have further members that aren't given here. A pair of members is compared in the methods that have both. The methods disagree on it if two put it in opposite orders, each by more than any stated margin, and it's otherwise too close to tell if one is within that margin. Signs are counted likewise. A percentage is null where the mean size is within the margin. Agreement between methods doesn't show that they're right.", "quantities": [{"quantity": "the vertical ionisation energy, in eV", "methods_and_checks": ["Single points in PySCF, in a triple-zeta basis with diffuse functions (quadruple zeta for CCSD(T)), on ωB97X-D3(BJ) structures, with a shared spin–orbit shift and, unless the value is vertical, zero-point energy. A member may never have been made. The check that follows covers only the members that are marked as within it. On 24 measured vertical ionisation energies of transition metals' compounds (d⁰ and d¹⁰ halides and oxides, metallocenes and two carbonyls), ωB97M-V is off by a mean of 0.22 eV (2.3%), which passes the limit of 5% that was set beforehand, as do its trends."], "members": [{"member": "HfCl2", "note": "In the reference determinant of CCSD(T), HfCl2 is a mixture of spins (⟨S²⟩ is 0.51, against 0.00 for a pure singlet), which makes CCSD(T) and B2GP-PLYP-D3(BJ) less sure.", "ωB97M-V": 8.28, "PBE0-D3(BJ)": 8.09, "r²SCAN-D4": 8.15, "B2GP-PLYP-D3(BJ)": 8.03, "CCSD(T)": 8.15}, {"member": "HfCpCl2", "ωB97M-V": 6.82, "PBE0-D3(BJ)": 6.85, "r²SCAN-D4": 6.92, "B2GP-PLYP-D3(BJ)": 6.79, "CCSD(T)": 6.84}, {"member": "HfCp2Cl2", "ωB97M-V": 8.74, "PBE0-D3(BJ)": 8.39, "r²SCAN-D4": 8.19, "B2GP-PLYP-D3(BJ)": 8.55}], "agreement": {"margin": 0.05, "all methods": {"on_each_member's_sign": {"agree": 3, "disagree": 0}, "on_each_pair's_order": {"agree": 2, "disagree": 0, "too_close_to_tell": 1}}, "PBE0-D3(BJ) against ωB97M-V": {"on_each_member's_sign": {"agree": 3, "disagree": 0}, "on_each_pair's_order": {"agree": 3, "disagree": 0}, "mean_difference": -0.17, "mean_absolute_difference_as_percent_of_the_mean_size": 2.4, "mean_absolute_difference_in_changes_between_members_as_percent_of_their_mean_size": 19.8}, "r²SCAN-D4 against ωB97M-V": {"on_each_member's_sign": {"agree": 3, "disagree": 0}, "on_each_pair's_order": {"agree": 2, "disagree": 0, "too_close_to_tell": 1}, "mean_difference": -0.193, "mean_absolute_difference_as_percent_of_the_mean_size": 3.3, "mean_absolute_difference_in_changes_between_members_as_percent_of_their_mean_size": 33.9}, "B2GP-PLYP-D3(BJ) against ωB97M-V": {"on_each_member's_sign": {"agree": 3, "disagree": 0}, "on_each_pair's_order": {"agree": 3, "disagree": 0}, "mean_difference": -0.157, "mean_absolute_difference_as_percent_of_the_mean_size": 2.0, "mean_absolute_difference_in_changes_between_members_as_percent_of_their_mean_size": 11.5}, "CCSD(T) against ωB97M-V": {"on_each_member's_sign": {"agree": 2, "disagree": 0}, "on_each_pair's_order": {"agree": 1, "disagree": 0}, "mean_difference": -0.055, "mean_absolute_difference_as_percent_of_the_mean_size": 1.0, "mean_absolute_difference_in_changes_between_members_as_percent_of_their_mean_size": 10.3}}}, {"quantity": "the adiabatic ionisation energy, in eV", "methods_and_checks": ["Single points in PySCF, in a triple-zeta basis with diffuse functions (quadruple zeta for CCSD(T)), on ωB97X-D3(BJ) structures, with a shared spin–orbit shift and, unless the value is vertical, zero-point energy. A member may never have been made. Each ion has the lowest form that any start reached. Other isomers weren't searched for, and may lie lower. The check that follows covers only the members that are marked as within it. On 23 measured adiabatic ionisation energies of transition metals' compounds (small oxides, carbonyls, Cp compounds and three monofluorides), ωB97M-V is off by a mean of 0.22 eV (2.9%), which passes the limit of 5% that was set beforehand, as do its trends."], "members": [{"member": "HfCl2", "note": "In the reference determinant of CCSD(T), HfCl2 is a mixture of spins (⟨S²⟩ is 0.51, against 0.00 for a pure singlet), which makes CCSD(T) and B2GP-PLYP-D3(BJ) less sure.", "ωB97M-V": 7.66, "PBE0-D3(BJ)": 7.4, "r²SCAN-D4": 7.34, "B2GP-PLYP-D3(BJ)": 7.46, "CCSD(T)": 7.61}, {"member": "HfCpCl2", "ωB97M-V": 6.72, "PBE0-D3(BJ)": 6.74, "r²SCAN-D4": 6.81, "B2GP-PLYP-D3(BJ)": 6.71, "CCSD(T)": 6.77}, {"member": "HfCp2Cl2", "ωB97M-V": 8.43, "PBE0-D3(BJ)": 8.16, "r²SCAN-D4": 7.99, "B2GP-PLYP-D3(BJ)": 8.32}], "agreement": {"margin": 0.05, "all methods": {"on_each_member's_sign": {"agree": 3, "disagree": 0}, "on_each_pair's_order": {"agree": 3, "disagree": 0}}, "PBE0-D3(BJ) against ωB97M-V": {"on_each_member's_sign": {"agree": 3, "disagree": 0}, "on_each_pair's_order": {"agree": 3, "disagree": 0}, "mean_difference": -0.17, "mean_absolute_difference_as_percent_of_the_mean_size": 2.4, "mean_absolute_difference_in_changes_between_members_as_percent_of_their_mean_size": 17.0}, "r²SCAN-D4 against ωB97M-V": {"on_each_member's_sign": {"agree": 3, "disagree": 0}, "on_each_pair's_order": {"agree": 3, "disagree": 0}, "mean_difference": -0.223, "mean_absolute_difference_as_percent_of_the_mean_size": 3.7, "mean_absolute_difference_in_changes_between_members_as_percent_of_their_mean_size": 31.0}, "B2GP-PLYP-D3(BJ) against ωB97M-V": {"on_each_member's_sign": {"agree": 3, "disagree": 0}, "on_each_pair's_order": {"agree": 3, "disagree": 0}, "mean_difference": -0.107, "mean_absolute_difference_as_percent_of_the_mean_size": 1.4, "mean_absolute_difference_in_changes_between_members_as_percent_of_their_mean_size": 11.1}, "CCSD(T) against ωB97M-V": {"on_each_member's_sign": {"agree": 2, "disagree": 0}, "on_each_pair's_order": {"agree": 1, "disagree": 0}, "mean_difference": 0.0, "mean_absolute_difference_as_percent_of_the_mean_size": 0.7, "mean_absolute_difference_in_changes_between_members_as_percent_of_their_mean_size": 10.6}}}, {"quantity": "the adiabatic electron affinity, in eV", "methods_and_checks": ["Single points in PySCF, in a triple-zeta basis with diffuse functions (quadruple zeta for CCSD(T)), on ωB97X-D3(BJ) structures, with a shared spin–orbit shift and, unless the value is vertical, zero-point energy. A member may never have been made. Each ion has the lowest form that any start reached. Other isomers weren't searched for, and may lie lower. The check that follows covers only the members that are marked as within it. On 36 measured adiabatic electron affinities of transition metals' compounds (mostly oxides and carbonyls, with only two halides), ωB97M-V is off by a mean of 0.20 eV (9.8%), which passes the limit of 12% that was set beforehand, as do its trends."], "members": [{"member": "HfCl2", "note": "In the reference determinant of CCSD(T), HfCl2 is a mixture of spins (⟨S²⟩ is 0.51, against 0.00 for a pure singlet), which makes CCSD(T) and B2GP-PLYP-D3(BJ) less sure.", "ωB97M-V": 1.25, "PBE0-D3(BJ)": 1.28, "r²SCAN-D4": 1.24, "B2GP-PLYP-D3(BJ)": 1.35, "CCSD(T)": 1.35}, {"member": "HfCpCl2", "note": "The methods disagree on the spin of HfCpCl2⁻: the triplet is lower in r²SCAN-D4, by up to 0.02 eV. The relaxed HfCpCl2⁻ is taken as the singlet in every method.", "ωB97M-V": 0.72, "PBE0-D3(BJ)": 0.68, "r²SCAN-D4": 0.66, "B2GP-PLYP-D3(BJ)": 0.78, "CCSD(T)": 0.85}, {"member": "HfCp2Cl2", "ωB97M-V": 0.59, "PBE0-D3(BJ)": 0.61, "r²SCAN-D4": 0.65, "B2GP-PLYP-D3(BJ)": 0.52}], "agreement": {"margin": 0.05, "all methods": {"on_each_member's_sign": {"agree": 3, "disagree": 0}, "on_each_pair's_order": {"agree": 2, "disagree": 0, "too_close_to_tell": 1}}, "PBE0-D3(BJ) against ωB97M-V": {"on_each_member's_sign": {"agree": 3, "disagree": 0}, "on_each_pair's_order": {"agree": 3, "disagree": 0}, "mean_difference": 0.00333, "mean_absolute_difference_as_percent_of_the_mean_size": 3.5, "mean_absolute_difference_in_changes_between_members_as_percent_of_their_mean_size": 10.6}, "r²SCAN-D4 against ωB97M-V": {"on_each_member's_sign": {"agree": 3, "disagree": 0}, "on_each_pair's_order": {"agree": 2, "disagree": 0, "too_close_to_tell": 1}, "mean_difference": -0.00333, "mean_absolute_difference_as_percent_of_the_mean_size": 5.1, "mean_absolute_difference_in_changes_between_members_as_percent_of_their_mean_size": 18.2}, "B2GP-PLYP-D3(BJ) against ωB97M-V": {"on_each_member's_sign": {"agree": 3, "disagree": 0}, "on_each_pair's_order": {"agree": 3, "disagree": 0}, "mean_difference": 0.03, "mean_absolute_difference_as_percent_of_the_mean_size": 9.0, "mean_absolute_difference_in_changes_between_members_as_percent_of_their_mean_size": 25.8}, "CCSD(T) against ωB97M-V": {"on_each_member's_sign": {"agree": 2, "disagree": 0}, "on_each_pair's_order": {"agree": 1, "disagree": 0}, "mean_difference": 0.115, "mean_absolute_difference_as_percent_of_the_mean_size": 11.7, "mean_absolute_difference_in_changes_between_members_as_percent_of_their_mean_size": 5.7}}}, {"quantity": "the peak of the total cross section for ionisation by electrons, in Å²", "methods_and_checks": ["The binary-encounter-Bethe (BEB) model, on PySCF's Hartree–Fock orbitals with its threshold moved to DFT's ionisation energy, or on G₀W₀'s levels from ωB97X-D3(BJ). Both have core potentials beyond Ne. On 1 measured peak cross section of a transition metal's compound, BEB on Hartree–Fock's levels is off by 0.30 Å² (2.0%), but that is too few to judge."], "members": [{"member": "HfCl2", "note": "In the reference determinant of CCSD(T), HfCl2 is a mixture of spins (⟨S²⟩ is 0.51, against 0.00 for a pure singlet), which makes CCSD(T) and B2GP-PLYP-D3(BJ) less sure.", "BEB on Hartree–Fock's levels": 11.0, "BEB on G₀W₀'s levels": 12.1}, {"member": "HfCpCl2", "BEB on Hartree–Fock's levels": 20.6, "BEB on G₀W₀'s levels": 23.3}, {"member": "HfCp2Cl2", "BEB on Hartree–Fock's levels": 30.6, "BEB on G₀W₀'s levels": 35.3}], "agreement": {"BEB on G₀W₀'s levels against BEB on Hartree–Fock's levels": {"on_each_member's_sign": {"agree": 3, "disagree": 0}, "on_each_pair's_order": {"agree": 3, "disagree": 0}, "mean_difference": 2.83, "mean_absolute_difference_as_percent_of_the_mean_size": 13.7, "mean_absolute_difference_in_changes_between_members_as_percent_of_their_mean_size": 18.4}}}, {"quantity": "the mean static electronic polarisability, in Å³", "methods_and_checks": ["ωB97M-V without its VV10 term, in PySCF, with all electrons in x2c-TZVPPall and diffuse functions. The polarisability is the electronic part alone, from the dipole in small static fields. The check that follows covers only the members that are marked as within it. On 16 measured polarisabilities (of hydrides, halides, three metallocenes and OsO4), ωB97M-V is off by a mean of 0.31 Å³ (3.6%), which passes the limit of 6% that was set beforehand, as do its trends."], "members": [{"member": "HfCl2", "note": "In the reference determinant of CCSD(T), HfCl2 is a mixture of spins (⟨S²⟩ is 0.51, against 0.00 for a pure singlet), which makes CCSD(T) and B2GP-PLYP-D3(BJ) less sure.", "ωB97M-V": 12.6}, {"member": "HfCpCl2", "ωB97M-V": 17.7}, {"member": "HfCp2Cl2", "ωB97M-V": 24.4}]}]}